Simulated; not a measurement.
{"formula": "Pr2CuO4", "space_group": "I4/mmm", "property": "band gap", "method": {"name": "HSE06, without phonons or spin–orbit coupling", "program": "our DFT code", "known_error": "In our tests on nine magnetic oxides of copper, HSE06's gap was always wider than the measured one, by 1.4 eV on average."}, "notes": ["Whether the gap is direct is judged in the zone of the magnetic cell, which is twice as large as the crystal's primitive cell and folds its bands.", "Real 4f levels can lie within the gap, and absorb light below it.", "The remaining notes are on the crystal's structure and ground state.", "Pr is calculated as trivalent, with its 4f electrons held in the core, so their moment and levels are left out. Its PAW file is pslibrary's, regenerated with an added f projector that was set by agreement with VASP.", "r²SCAN can choose the wrong magnetic order, or give one to a crystal that really has none."], "values": {"band_gap_eV": 2.27, "gap_type": "indirect", "least_direct_gap_eV": 2.68, "sizes_of_the_largest_moments_within_atomic_spheres_μB": {"Cu": 0.66}}, "measured": ["Measured: ordered moment 0.4 μB (for Cu, neutron scattering).", "Measured: ordered moment 0.45 μB (single crystal, for Cu, 20 K, single-crystal neutron diffraction).", "Measured: ordered moment 0.4 μB (for Cu, neutron diffraction)."], "structure": {"cell": {"a": 3.975, "c": 12.43}, "sites": [["Pr", "4e", 0, 0, 0.3514], ["Cu", "2a", 0, 0, 0], ["O", "4c", 0, 0.5, 0], ["O", "4d", 0, 0.5, 0.25]], "relaxed_in": "r²SCAN", "starting_structure": "a measured one from the Crystallography Open Database"}, "ground_state": {"method": "r²SCAN", "program": "our DFT code", "energy_above_hull_meV_per_atom": 0, "band_gap_eV": 0.24, "magnetic_order_without_4f_moments": "antiferromagnetic"}, "run_times": {"this_property": ["Our DFT code, HSE06 single point with band energies, 3 runs (14 atoms, 36 k-points, spin-polarised): from 4.2 min (bands at 7 k-points) to 6.8 min (bands at 15 k-points) on 16 vCPUs (AMD EPYC), summing to 17 min."]}}